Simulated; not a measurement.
{"formula": "Y4N2S3", "space_group": "Pnnm", "property": "point defect", "of": {"defect": "C on N's site"}, "method": {"name": "r²SCAN supercell at one k-point, searched from several starting structures in PBEsol, relaxed in VASP, given its energies by single points in our DFT code, corrected for its size, and set against HSE06's band edges", "program": "VASP 6.6.1 for the supercells' structures, with our DFT code for their energies, our DFT code for the band edges and the permittivity, and pydefect 0.10.1 for the correction", "known_error": "Twenty-four acceptors' levels were 0.26 eV from measured ones on average, and mostly too deep; formation energies were 0.5 eV off for Schottky and Frenkel pairs, nearly all in halides, and a like calculation of neutral oxygen vacancies was 0.8 eV off. All those tests but the oxygen vacancies' had VASP's energies for the supercells, and not our DFT code's. The cells weren't relaxed again in our DFT code, which would usually change the energies only slightly."}, "notes": ["Charges from +3 to −1 were calculated, in a supercell of 72 atoms whose images lie 10.1 Å apart. There, at one mean-value k-point, away from Γ, VASP relaxed 19 defect structures with PBEsol, and then, with r²SCAN, the best at each charge that the defect held. A relaxation stops, often at its first step in the second functional, once it is predicted to gain under 4 meV more in the first or 8 meV in the second, and that gain is counted. One that runs out of steps may have up to 50 meV left. The size correction (after Kumagai and Oba) uses a static permittivity of 14.9 to 16.5 by axis.", "Only the nearest neighbours are listed, so longer bonds may be left out.", "The remaining notes are on the crystal's structure and ground state.", "The gap in r²SCAN is typically 20 to 30% too narrow, by our tests."], "values": {"host_band_gap_eV": 2.13, "stable_charges": null, "transition_levels": [{"charges": "+3/+2", "above_valence_band_eV": null, "below_conduction_band_eV": null}, {"charges": "+2/+1", "above_valence_band_eV": null, "below_conduction_band_eV": null}, {"charges": "+1/-1", "above_valence_band_eV": 1.89, "below_conduction_band_eV": 0.24}], "formation_energy_with_fermi_level_at_valence_band_top_eV": {"+3": null, "+2": null, "+1": null, "-1": 3.68}, "formation_energy_with_fermi_level_in_mid_gap_eV": null, "growth_for_these_energies": {"favours_the_defect": "most", "chemical_potentials_from_elements_at_0_K_eV": {"C": 0.0, "N": -2.1}, "in_equilibrium_with": ["the phases into which the crystal would decompose, in its place", "elemental C", "solid YN from the Materials Project", "solid Y₃NS₃ (structure by analogy)", "solid Y₅S₆ from Alexandria"]}, "unpaired_electrons": {"+3": null, "+2": null, "+1": null, "-1": 0}}, "structure": {"cell": {"a": 6.567, "b": 14.654, "c": 3.807}, "sites": [["Y", "4g", 0.213, 0.4366, 0], ["Y", "4g", 0.2849, 0.1552, 0], ["N", "4g", 0.1231, 0.5835, 0], ["S", "2a", 0, 0, 0], ["S", "4g", 0.2974, 0.7972, 0]], "relaxed_in": "r²SCAN", "starting_structure": "a calculated one from the Materials Project"}, "ground_state": {"method": "r²SCAN", "program": "our DFT code", "energy_above_hull_meV_per_atom": 42, "magnetic_order": "none"}, "notes_on_the_results": {"notes": ["Aligned by the mean electrostatic potential, HSE06's valence-band top lies 0.49 eV below r²SCAN's, and its conduction-band bottom 0.13 eV above r²SCAN's, whose gap is 1.51 eV with the supercell's settings. Unless it is said below, a deep level stays put while those edges move, so its depth changes by that edge's shift.", "The formation energies and levels are from single points in our DFT code with r²SCAN, at the same k-point, on the structures that VASP relaxed: the perfect cell's and the defect's at charges of +3, +2, +1, 0 and −1. The elements' energies are our DFT code's too, as the chemical potentials are. The structures, the spins and the orbitals that decide which states count are VASP's. So are r²SCAN's own gap and band edges above.", "The level (+1/−1) takes more than one electron at once (negative U), and there the charge 0 lies 0.19 eV higher by a hydrogen-like estimate.", "At a charge of −1, it has 4 Y at 2.26 Å, where N had 4 Y at 2.23 to 2.26 Å. At a charge of +1, it has 1 N at 1.44 Å and 3 Y at 2.26 to 2.45 Å, where N had 4 Y at 2.23 to 2.26 Å (of which 1 Y is now 4.11 Å away), and lies 1.6 Å off the site. At a charge of +2, with one unpaired electron and 46% of the atoms' spin on one C and one N, it has 1 N at 1.36 Å and 2 Y at 2.30 Å, where N had 4 Y at 2.23 to 2.26 Å (of which 2 Y are now 2.47 to 3.89 Å away), and lies 1.4 Å off the site. At a charge of +3, it has 1 N at 1.31 Å and 2 Y at 2.34 Å, where N had 4 Y at 2.23 to 2.26 Å (of which 2 Y are now 2.77 to 2.81 Å away), and lies 0.7 Å off the site, and one N atom has moved 0.9 Å towards the defect's site.", "These energies put the crystal 20 meV per atom above its competing phases of other formulas, which is within the functional's error, so it is taken as level with them, which narrows the chemical potentials' range or fixes them.", "N₂ is taken as no richer than at 1000 K and 1 bar, and all else is at 0 K. With the Fermi level near enough to the valence-band top its energy is below zero, so it would form until it had pushed the Fermi level back.", "With two or more holes, this defect may have a lower structure than the search found, since the atoms around it can then bond or move in more ways than were tried. So the values that this is likeliest to change aren't given, and the others are for the structures that were found.", "The remaining notes are on the crystal's structure and ground state.", "The crystal lies 42 meV per atom above another structure of this formula, one from the Materials Project in space group C2/m."]}, "run_times": {"this_property": ["Our DFT code, r²SCAN single point (18 atoms, 24 k-points): 20 s on 4 vCPUs (Intel Xeon).", "Our DFT code, HSE06 single point with band energies (18 atoms, 40 k-points, bands at 3 k-points): 3.3 min on 16 vCPUs (Intel Xeon).", "Our DFT code, r²SCAN single point with band energies (18 atoms, 64 k-points, bands at 4 k-points): 29 s on 4 vCPUs (Intel Xeon).", "Our DFT code, r²SCAN DFPT Γ-point phonons, permittivity and Born charges with their ground state (18 atoms, 40 k-points, further k-points of its own for the field's response): 53 s on 16 vCPUs (Intel Xeon).", "pydefect, finite-size charge corrections, 20 runs: 1 to 2 s each on 4 vCPUs (AMD EPYC), summing to 38 s.", "Our DFT code, r²SCAN single point, 6 runs (72 atoms, 1 k-point): from 47 s (charged cell) to 2.8 min (spin-polarised) on 4 vCPUs (Intel Xeon), summing to 9.0 min.", "Its runs, timed or not, include those on the perfect crystal, and any on an element, but not those behind its hull of competing phases."]}}